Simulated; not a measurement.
{"series": "on amorphous SiO₂ with 4.1 OH per nm²: SiH(NMe₂)₃ loses one NMe₂ after another, the first as it arrives from the gas", "what_changes": "the number of ligands already lost", "about": "These values are gathered from the members' own records, and the series may have further members that aren't given here. A pair of members is compared in the methods that have both. The methods disagree on it if two put it in opposite orders, each by more than any stated margin, and it's otherwise too close to tell if one is within that margin. Signs are counted likewise. A percentage is null where the mean size is within the margin. Agreement between methods doesn't show that they're right.", "quantities": [{"quantity": "the barrier from the lowest earlier minimum on the surface to the saddle, in eV", "methods_and_checks": [{"for": ["0"], "about": "Plane-wave PAW DFT on slabs in the DFT code, with no zero-point terms. A learned potential proposed the structures, r²SCAN+rVV10 converged them, and any other method is a single point on those. This sort of step missed our check against measurements. Against 4 measured apparent activation energies, of silanes with silica's OH and of water with Al–CH₃, with zero-point terms added, r²SCAN+rVV10 was off by 0.27 eV on average (31% of their mean size), and too low in 2. On the same structures the error was 0.26 eV (30%) in HSE06-D3(BJ), 0.28 eV (33%) in rev-vdW-DF2, 0.48 eV (56%) in RPBE. Of 5 differences over 0.3 eV between those cases, r²SCAN+rVV10 had the right sign in 3, and was off by 0.45 eV (55%) on average. One reference was measured in supercritical CO₂, and one is our slope through two measured rates. No barrier of a metal precursor, or on a nitride, was checked. As a rough test of energies, one molecule's ligand exchanges in r²SCAN+rVV10 released this share of a whole cycle's measured heat, which includes the film's condensation: 72% for Al₂O₃. RPBE has no dispersion term, so can put a state that dispersion binds, as it does a large adsorbed molecule, far too high. The methods' agreement is therefore also counted without it."}, {"for": ["1", "2"], "about": "Plane-wave PAW DFT on slabs in the DFT code, with no zero-point terms. A learned potential proposed the structures, r²SCAN+rVV10 converged them, and any other method is a single point on those. This sort of step missed our check against measurements. Against 4 measured apparent activation energies, of silanes with silica's OH and of water with Al–CH₃, with zero-point terms added, r²SCAN+rVV10 was off by 0.27 eV on average (31% of their mean size), and too low in 2. On the same structures the error was 0.26 eV (30%) in HSE06-D3(BJ), 0.28 eV (33%) in rev-vdW-DF2, 0.48 eV (56%) in RPBE. Of 5 differences over 0.3 eV between those cases, r²SCAN+rVV10 had the right sign in 3, and was off by 0.45 eV (55%) on average. One reference was measured in supercritical CO₂, and one is our slope through two measured rates. No barrier of a metal precursor, or on a nitride, was checked. As a rough test of energies, one molecule's ligand exchanges in r²SCAN+rVV10 released this share of a whole cycle's measured heat, which includes the film's condensation: 72% for Al₂O₃. RPBE has no dispersion term, so can put a state that dispersion binds, as it does a large adsorbed molecule, far too high. The methods' agreement is therefore also counted without it. A value “on a cluster” is a hybrid's on the slab, corrected to the named method on a cluster that is cut from it, and so isn't independent of that hybrid's."}], "members": [{"member": "0", "note": "Only a later part of the step has a saddle."}, {"member": "1", "note": "Its first exchange was kept to paired silanols, and so may be at another site than that exchange's own record has. It lies at whichever site of one amorphous patch its own search chose, so a difference from another member can be that of their sites.", "r²SCAN+rVV10": 0.53, "CCSD(T) on a cluster": 0.58, "HSE06-D3(BJ)": 0.61, "rev-vdW-DF2": 0.52, "RPBE": 0.48, "ωB97M-V": 0.55}, {"member": "2", "note": "Its own record lists a doubt. Its step draws two distant sites together, and its energies may be far lower at a closer pair. Its first exchange was kept to paired silanols, and so may be at another site than that exchange's own record has. Its largest rise ends at a product far above its lowest. It lies at whichever site of one amorphous patch its own search chose, so a difference from another member can be that of their sites.", "r²SCAN+rVV10": 0.62, "CCSD(T) on a cluster": 0.68, "HSE06-D3(BJ)": 0.67, "rev-vdW-DF2": 0.55, "RPBE": 0.8, "ωB97M-V": 0.68}], "agreement": {"margin": 0.03, "all methods but CCSD(T) on a cluster and RPBE": {"on_each_member's_sign": {"agree": 2, "disagree": 0}, "on_each_pair's_order": {"agree": 0, "disagree": 0, "too_close_to_tell": 1}}, "all methods": {"on_each_member's_sign": {"agree": 2, "disagree": 0}, "on_each_pair's_order": {"agree": 0, "disagree": 0, "too_close_to_tell": 1}}, "HSE06-D3(BJ) against r²SCAN+rVV10": {"on_each_member's_sign": {"agree": 2, "disagree": 0}, "on_each_pair's_order": {"agree": 1, "disagree": 0}, "mean_difference": 0.065, "mean_absolute_difference_as_percent_of_the_mean_size": 11.3, "mean_absolute_difference_in_changes_between_members_as_percent_of_their_mean_size": 33.3}, "rev-vdW-DF2 against r²SCAN+rVV10": {"on_each_member's_sign": {"agree": 2, "disagree": 0}, "on_each_pair's_order": {"agree": 0, "disagree": 0, "too_close_to_tell": 1}, "mean_difference": -0.04, "mean_absolute_difference_as_percent_of_the_mean_size": 7.0, "mean_absolute_difference_in_changes_between_members_as_percent_of_their_mean_size": 66.7}, "ωB97M-V against r²SCAN+rVV10": {"on_each_member's_sign": {"agree": 2, "disagree": 0}, "on_each_pair's_order": {"agree": 1, "disagree": 0}, "mean_difference": 0.04, "mean_absolute_difference_as_percent_of_the_mean_size": 7.0, "mean_absolute_difference_in_changes_between_members_as_percent_of_their_mean_size": 44.4}, "CCSD(T) on a cluster against r²SCAN+rVV10": {"on_each_member's_sign": {"agree": 2, "disagree": 0}, "on_each_pair's_order": {"agree": 1, "disagree": 0}, "mean_difference": 0.055, "mean_absolute_difference_as_percent_of_the_mean_size": 9.6, "mean_absolute_difference_in_changes_between_members_as_percent_of_their_mean_size": 11.1}, "RPBE against r²SCAN+rVV10": {"on_each_member's_sign": {"agree": 2, "disagree": 0}, "on_each_pair's_order": {"agree": 1, "disagree": 0}, "mean_difference": 0.065, "mean_absolute_difference_as_percent_of_the_mean_size": 20.0, "mean_absolute_difference_in_changes_between_members_as_percent_of_their_mean_size": 255.6}}}, {"quantity": "the largest rise on the whole way from the reactants to the products, any desorption included, in eV", "methods_and_checks": [{"for": ["0"], "about": "Plane-wave PAW DFT on slabs in the DFT code, with no zero-point terms. A learned potential proposed the structures, r²SCAN+rVV10 converged them, and any other method is a single point on those. This sort of step missed our check against measurements. Against 4 measured apparent activation energies, of silanes with silica's OH and of water with Al–CH₃, with zero-point terms added, r²SCAN+rVV10 was off by 0.27 eV on average (31% of their mean size), and too low in 2. On the same structures the error was 0.26 eV (30%) in HSE06-D3(BJ), 0.28 eV (33%) in rev-vdW-DF2, 0.48 eV (56%) in RPBE. Of 5 differences over 0.3 eV between those cases, r²SCAN+rVV10 had the right sign in 3, and was off by 0.45 eV (55%) on average. One reference was measured in supercritical CO₂, and one is our slope through two measured rates. No barrier of a metal precursor, or on a nitride, was checked. As a rough test of energies, one molecule's ligand exchanges in r²SCAN+rVV10 released this share of a whole cycle's measured heat, which includes the film's condensation: 72% for Al₂O₃. RPBE has no dispersion term, so can put a state that dispersion binds, as it does a large adsorbed molecule, far too high. The methods' agreement is therefore also counted without it."}, {"for": ["1", "2"], "about": "Plane-wave PAW DFT on slabs in the DFT code, with no zero-point terms. A learned potential proposed the structures, r²SCAN+rVV10 converged them, and any other method is a single point on those. This sort of step missed our check against measurements. Against 4 measured apparent activation energies, of silanes with silica's OH and of water with Al–CH₃, with zero-point terms added, r²SCAN+rVV10 was off by 0.27 eV on average (31% of their mean size), and too low in 2. On the same structures the error was 0.26 eV (30%) in HSE06-D3(BJ), 0.28 eV (33%) in rev-vdW-DF2, 0.48 eV (56%) in RPBE. Of 5 differences over 0.3 eV between those cases, r²SCAN+rVV10 had the right sign in 3, and was off by 0.45 eV (55%) on average. One reference was measured in supercritical CO₂, and one is our slope through two measured rates. No barrier of a metal precursor, or on a nitride, was checked. As a rough test of energies, one molecule's ligand exchanges in r²SCAN+rVV10 released this share of a whole cycle's measured heat, which includes the film's condensation: 72% for Al₂O₃. RPBE has no dispersion term, so can put a state that dispersion binds, as it does a large adsorbed molecule, far too high. The methods' agreement is therefore also counted without it. A value “on a cluster” is a hybrid's on the slab, corrected to the named method on a cluster that is cut from it, and so isn't independent of that hybrid's."}], "members": [{"member": "0", "note": "Only a later part of the step has a saddle."}, {"member": "1", "note": "Its first exchange was kept to paired silanols, and so may be at another site than that exchange's own record has. It lies at whichever site of one amorphous patch its own search chose, so a difference from another member can be that of their sites.", "r²SCAN+rVV10": 0.53, "CCSD(T) on a cluster": 0.58, "HSE06-D3(BJ)": 0.61, "rev-vdW-DF2": 0.52, "RPBE": 0.48, "ωB97M-V": 0.55}, {"member": "2", "note": "Its own record lists a doubt. Its step draws two distant sites together, and its energies may be far lower at a closer pair. Its first exchange was kept to paired silanols, and so may be at another site than that exchange's own record has. Its largest rise ends at a product far above its lowest. It lies at whichever site of one amorphous patch its own search chose, so a difference from another member can be that of their sites.", "r²SCAN+rVV10": 1.78, "CCSD(T) on a cluster": 1.74, "HSE06-D3(BJ)": 1.83, "rev-vdW-DF2": 1.66, "RPBE": 1.42, "ωB97M-V": 1.77}], "agreement": {"margin": 0.03, "all methods but CCSD(T) on a cluster and RPBE": {"on_each_member's_sign": {"agree": 2, "disagree": 0}, "on_each_pair's_order": {"agree": 1, "disagree": 0}}, "all methods": {"on_each_member's_sign": {"agree": 2, "disagree": 0}, "on_each_pair's_order": {"agree": 1, "disagree": 0}}, "HSE06-D3(BJ) against r²SCAN+rVV10": {"on_each_member's_sign": {"agree": 2, "disagree": 0}, "on_each_pair's_order": {"agree": 1, "disagree": 0}, "mean_difference": 0.065, "mean_absolute_difference_as_percent_of_the_mean_size": 5.6, "mean_absolute_difference_in_changes_between_members_as_percent_of_their_mean_size": 2.4}, "rev-vdW-DF2 against r²SCAN+rVV10": {"on_each_member's_sign": {"agree": 2, "disagree": 0}, "on_each_pair's_order": {"agree": 1, "disagree": 0}, "mean_difference": -0.065, "mean_absolute_difference_as_percent_of_the_mean_size": 5.6, "mean_absolute_difference_in_changes_between_members_as_percent_of_their_mean_size": 8.8}, "ωB97M-V against r²SCAN+rVV10": {"on_each_member's_sign": {"agree": 2, "disagree": 0}, "on_each_pair's_order": {"agree": 1, "disagree": 0}, "mean_difference": 0.005, "mean_absolute_difference_as_percent_of_the_mean_size": 1.3, "mean_absolute_difference_in_changes_between_members_as_percent_of_their_mean_size": 2.4}, "CCSD(T) on a cluster against r²SCAN+rVV10": {"on_each_member's_sign": {"agree": 2, "disagree": 0}, "on_each_pair's_order": {"agree": 1, "disagree": 0}, "mean_difference": 0.005, "mean_absolute_difference_as_percent_of_the_mean_size": 3.9, "mean_absolute_difference_in_changes_between_members_as_percent_of_their_mean_size": 7.2}, "RPBE against r²SCAN+rVV10": {"on_each_member's_sign": {"agree": 2, "disagree": 0}, "on_each_pair's_order": {"agree": 1, "disagree": 0}, "mean_difference": -0.205, "mean_absolute_difference_as_percent_of_the_mean_size": 17.7, "mean_absolute_difference_in_changes_between_members_as_percent_of_their_mean_size": 24.8}}}, {"quantity": "the reaction energy, in eV", "methods_and_checks": [{"for": ["0"], "about": "Plane-wave PAW DFT on slabs in the DFT code, with no zero-point terms. A learned potential proposed the structures, r²SCAN+rVV10 converged them, and any other method is a single point on those. This sort of step missed our check against measurements. Against 4 measured apparent activation energies, of silanes with silica's OH and of water with Al–CH₃, with zero-point terms added, r²SCAN+rVV10 was off by 0.27 eV on average (31% of their mean size), and too low in 2. On the same structures the error was 0.26 eV (30%) in HSE06-D3(BJ), 0.28 eV (33%) in rev-vdW-DF2, 0.48 eV (56%) in RPBE. Of 5 differences over 0.3 eV between those cases, r²SCAN+rVV10 had the right sign in 3, and was off by 0.45 eV (55%) on average. One reference was measured in supercritical CO₂, and one is our slope through two measured rates. No barrier of a metal precursor, or on a nitride, was checked. As a rough test of energies, one molecule's ligand exchanges in r²SCAN+rVV10 released this share of a whole cycle's measured heat, which includes the film's condensation: 72% for Al₂O₃. RPBE has no dispersion term, so can put a state that dispersion binds, as it does a large adsorbed molecule, far too high. The methods' agreement is therefore also counted without it."}, {"for": ["1", "2"], "about": "Plane-wave PAW DFT on slabs in the DFT code, with no zero-point terms. A learned potential proposed the structures, r²SCAN+rVV10 converged them, and any other method is a single point on those. This sort of step missed our check against measurements. Against 4 measured apparent activation energies, of silanes with silica's OH and of water with Al–CH₃, with zero-point terms added, r²SCAN+rVV10 was off by 0.27 eV on average (31% of their mean size), and too low in 2. On the same structures the error was 0.26 eV (30%) in HSE06-D3(BJ), 0.28 eV (33%) in rev-vdW-DF2, 0.48 eV (56%) in RPBE. Of 5 differences over 0.3 eV between those cases, r²SCAN+rVV10 had the right sign in 3, and was off by 0.45 eV (55%) on average. One reference was measured in supercritical CO₂, and one is our slope through two measured rates. No barrier of a metal precursor, or on a nitride, was checked. As a rough test of energies, one molecule's ligand exchanges in r²SCAN+rVV10 released this share of a whole cycle's measured heat, which includes the film's condensation: 72% for Al₂O₃. RPBE has no dispersion term, so can put a state that dispersion binds, as it does a large adsorbed molecule, far too high. The methods' agreement is therefore also counted without it. A value “on a cluster” is a hybrid's on the slab, corrected to the named method on a cluster that is cut from it, and so isn't independent of that hybrid's."}], "members": [{"member": "0", "note": "Its own record lists a doubt. It lies at whichever site of one amorphous patch its own search chose, so a difference from another member can be that of their sites.", "r²SCAN+rVV10": -1.4, "HSE06-D3(BJ)": -1.47, "rev-vdW-DF2": -1.33, "RPBE": -0.75, "ωB97M-V": -1.36}, {"member": "1", "note": "Its first exchange was kept to paired silanols, and so may be at another site than that exchange's own record has. It lies at whichever site of one amorphous patch its own search chose, so a difference from another member can be that of their sites.", "r²SCAN+rVV10": 0.28, "CCSD(T) on a cluster": 0.24, "HSE06-D3(BJ)": 0.3, "rev-vdW-DF2": 0.31, "RPBE": -0.44, "ωB97M-V": 0.25}, {"member": "2", "note": "Its own record lists a doubt. Its step draws two distant sites together, and its energies may be far lower at a closer pair. Its first exchange was kept to paired silanols, and so may be at another site than that exchange's own record has. Its largest rise ends at a product far above its lowest. It lies at whichever site of one amorphous patch its own search chose, so a difference from another member can be that of their sites.", "r²SCAN+rVV10": 1.05, "HSE06-D3(BJ)": 1.09, "rev-vdW-DF2": 0.9, "RPBE": 0.48, "ωB97M-V": 1.04}], "agreement": {"margin": 0.03, "all methods but RPBE and CCSD(T) on a cluster": {"on_each_member's_sign": {"agree": 3, "disagree": 0}, "on_each_pair's_order": {"agree": 3, "disagree": 0}}, "all methods": {"on_each_member's_sign": {"agree": 2, "disagree": 1}, "on_each_pair's_order": {"agree": 3, "disagree": 0}}, "HSE06-D3(BJ) against r²SCAN+rVV10": {"on_each_member's_sign": {"agree": 3, "disagree": 0}, "on_each_pair's_order": {"agree": 3, "disagree": 0}, "mean_difference": -0.00333, "mean_absolute_difference_as_percent_of_the_mean_size": 4.8, "mean_absolute_difference_in_changes_between_members_as_percent_of_their_mean_size": 4.5}, "rev-vdW-DF2 against r²SCAN+rVV10": {"on_each_member's_sign": {"agree": 3, "disagree": 0}, "on_each_pair's_order": {"agree": 3, "disagree": 0}, "mean_difference": -0.0167, "mean_absolute_difference_as_percent_of_the_mean_size": 9.2, "mean_absolute_difference_in_changes_between_members_as_percent_of_their_mean_size": 9.0}, "ωB97M-V against r²SCAN+rVV10": {"on_each_member's_sign": {"agree": 3, "disagree": 0}, "on_each_pair's_order": {"agree": 3, "disagree": 0}, "mean_difference": 0.0, "mean_absolute_difference_as_percent_of_the_mean_size": 2.9, "mean_absolute_difference_in_changes_between_members_as_percent_of_their_mean_size": 2.9}, "RPBE against r²SCAN+rVV10": {"on_each_member's_sign": {"agree": 2, "disagree": 1}, "on_each_pair's_order": {"agree": 3, "disagree": 0}, "mean_difference": -0.213, "mean_absolute_difference_as_percent_of_the_mean_size": 71.1, "mean_absolute_difference_in_changes_between_members_as_percent_of_their_mean_size": 55.9}}}]}